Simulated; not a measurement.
{"formula": "Nd2Co2SiC", "space_group": "Immm", "property": "Bader charges", "method": {"name": "r²SCAN, with Bader's analysis of the density", "program": "our DFT code", "known_error": "In our tests on ten compounds of lanthanides with 4f in the core, our DFT code's charge on the lanthanide was 0.03 to 0.08 e higher than VASP's, and no other element's differed by more."}, "notes": ["A Bader charge is not an oxidation state: in a salt it's usually smaller, and in an alloy it also counts how the atoms share the space.", "Our own script averages the atoms' charges, and gives any maximum of the density on a bond between two like atoms of a non-metal or metalloid to those atoms.", "Electrons between the atoms, as in an electride, count as an atom's unless the density has a maximum there.", "The remaining notes are on the crystal's structure and ground state.", "Nd is calculated as trivalent, with its 4f electrons held in the core, so their moment and levels are left out. Its PAW file is pslibrary's, regenerated with an added f projector that was set by agreement with VASP.", "r²SCAN can give a metal moments that are too large, or that the real one lacks, and can choose the wrong order."], "structure": {"cell": {"a": 3.895, "b": 6.057, "c": 9.023}, "sites": [["Nd", "4i", 0, 0, 0.3091], ["Co", "4g", 0, 0.2069, 0], ["Si", "2b", 0, 0.5, 0.5], ["C", "2d", 0.5, 0, 0.5]], "relaxed_in": "r²SCAN", "starting_structure": "a measured one from the Crystallography Open Database"}, "values": {"mean_charges_e": {"Nd": 1.5, "Co": -0.52, "Si": -0.5, "C": -1.46}, "mean_basin_volumes_Å3": {"Nd": 20.5, "Co": 16.0, "Si": 20.6, "C": 12.8}}, "ground_state": {"method": "r²SCAN", "program": "our DFT code", "energy_above_hull_meV_per_atom": 0, "magnetic_order_without_4f_moments": "antiferromagnetic"}, "run_times": {"this_property": ["Our DFT code, r²SCAN single point with Bader charges (12 atoms, 576 k-points, spin-polarised): 76 s on 16 vCPUs (AMD EPYC)."]}}